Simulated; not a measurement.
{"formula": "PrScSi", "space_group": "I4/mmm", "property": "phonon-limited electrical resistivity", "method": {"name": "An attempt at harmonic phonons and their coupling to each spin's electrons by linear response in PBEsol, without spin–orbit coupling, and then at the Boltzmann equation with the spins held as they came out, whose result our own script scales to the converged plasma energies", "program": "our DFT code"}, "notes": ["Magnons and disorder of the spins are left out. They add to the resistivity and mix the two spins' currents, the more so the nearer the ordering temperature is, which isn't calculated here. The 4f electrons of Pr are held in the core, so their moments neither scatter the carriers here nor count in telling which spin is the majority.", "These numbers are for spins that are held in order, which can itself make directions differ. If the real crystal orders only below 300 K, or not at all, then at 300 K its current isn't polarised, and any disordered moments may scatter more than the phonons do.", "It's in PBEsol since we don't run r²SCAN's linear response on magnets.", "The remaining notes are on the crystal's structure and ground state.", "Pr is calculated as trivalent, with its 4f electrons held in the core, so their moment and levels are left out. Its PAW file is pslibrary's, regenerated with an added f projector that was set by agreement with VASP.", "r²SCAN can give a metal moments that are too large, or that the real one lacks, and can choose the wrong order."], "caution": "Some of these results are doubtful; see the notes after them.", "structure": {"cell": {"a": 4.317, "c": 16.047}, "sites": [["Pr", "4e", 0, 0, 0.1773], ["Sc", "4c", 0, 0.5, 0], ["Si", "4e", 0, 0, 0.3803]], "relaxed_in": "r²SCAN", "starting_structure": "a calculated one from the Materials Project"}, "values": {"resistivity_300K_microohm_cm": null}, "ground_state": {"method": "r²SCAN", "program": "our DFT code", "energy_above_hull_meV_per_atom": 0, "magnetic_order_without_4f_moments": "ferromagnetic"}, "notes_on_the_results": {"notes": ["No value is given. PBEsol loses or turns 60% of its moments, so the response would be of another state than the ground state's. Either state may be the real one.", "Its moments change by 100% with the smearing and k-points of the linear response, so they are too fragile for it. The run's numbers follow all the same. They may be far off.", "Our DFT code relaxed the crystal again in PBEsol, starting from the ground state's magnetic order, where its volume is 4.3% smaller. The moments within its atoms' spheres are 64% below the ground state's, and its net moment is 0.46 μB per formula unit, against the ground state's 1.00. Linear response gave its harmonic phonons and their coupling to each spin's electrons, on a mesh that stands for a supercell 12 Å wide.", "With the spins held as they came out, the Boltzmann equation gives a perfect crystal 122 μΩ cm from phonons at 300 K, as the inverse of its mean conductivity. It is 109 in the plane of a and b, and 164 along c. The mean free path, weighted by the current, is 1.39 nm. That is so short that a real crystal's resistivity would begin to saturate.", "Carriers, in PBEsol: those of each spin have a plasma energy of 1.86 eV and 0.77 states per eV per atom, with λ = 0.72 and λ_tr = 0.74. λ_tr counts each collision by how much it turns the current.", "The two spins conduct alike along every direction, so the current isn't polarised.", "By Drude's formula, the resistivity is scaled from the plasma energies on the Fermi surface's mesh to the converged ones. On half as many points along each axis of that mesh, it differs by up to 3%. For any spin that carries much of the current, the full mesh's density of states is within 3% of the converged one. The phonons' own mesh wasn't refined. The phonons were calculated directly at none of the wavevectors that would double the primitive cell, so an instability there could be missed."], "on_the_method": {"known_error": "It leaves out magnons and disorder of the spins, and in our tests it gave 0.24 to 0.79 times the measured resistivities of seven magnets that are ordered at 300 K, and Fe's current a polarisation of 21%, against 77% measured in a film (arXiv:2412.20531), but no crystal in those tests has 4f moments. Those runs had passed the checks that this one failed."}}, "run_times": {"this_property": ["Our DFT code, PBEsol single point, 3 runs (6 atoms): from 9 s (64 k-points, spin-polarised) to 35 s (800 k-points, spin-polarised) on 4 vCPUs (Intel Xeon), summing to 54 s.", "Our DFT code, PBEsol relaxation (6 atoms, 243 k-points, spin-polarised, 5 steps): 70 s on 4 vCPUs (Intel Xeon).", "Our DFT code, PBEsol DFPT electron–phonon coupling with its ground state and Boltzmann resistivity (6 atoms, 243 k-points, 9-point q-mesh, 4,608-point fine k- and q-mesh, spin-polarised): 14 min on 16 vCPUs (AMD EPYC).", "Together these used 3.9 vCPU-hours."]}}